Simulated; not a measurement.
{"formula": "Ac5Sn2O12", "space_group": "C2/m", "property": "magnetic ground state among collinear orders", "method": {"name": "r²SCAN", "program": "dft", "known_error": "On oxides and halides that come out as metals without a U in our tests, it told rightly whether a magnet has a net moment or is an antiferromagnet in 25 of 44, and gave moments to 32 of 38 that have no magnetic order."}, "notes": ["The moments are spins alone, and a site's is that within a sphere whose radius is about 0.4 of its atom's shortest bond.", "A label such as O1 counts that element's sites, in the structure's order.", "The values with spin–orbit coupling rest on a further run, with no atom moved and the spins started along c. All the others leave it out.", "r²SCAN can give a metal moments that are too large, or that the real one lacks, and can choose the wrong order."], "caution": "Some of these results are doubtful; see the notes after them.", "values": {"magnetic_order": "ferromagnetic", "kind_of_order_is_decided_in_this_method": false, "net_moment_μB_per_formula_unit": 1.0, "magnetisation_T": 0.036, "site_moments_μB": {"O1": 0.03, "O2": 0.05, "O3": 0.13, "O4": 0.07}, "spin_polarisation_at_fermi_level_percent": -96, "whole_band_gap_of_the_insulating_spin_eV": 3.67, "with_spin_orbit": {"net_spin_moment_μB_per_formula_unit": 0.8}, "without_it_on_the_same_k_points": {"net_spin_moment_μB_per_formula_unit": 1.0}, "list_of_orders": [{"order": "parallel spins", "energy_meV_per_magnetic_atom": 0}, {"order": "no moments", "energy_meV_per_magnetic_atom": 5.0}]}, "structure": {"cell": {"a": 13.437, "b": 6.358, "c": 8.026, "beta": 107.08}, "sites": [["Ac", "2a", 0, 0, 0], ["Ac", "4i", 0.3031, 0, 0.6605], ["Ac", "4i", 0.3091, 0, 0.1445], ["Sn", "4h", 0, 0.2415, 0.5], ["O", "4i", 0.0014, 0, 0.6768], ["O", "4i", 0.4984, 0, 0.6713], ["O", "8j", 0.1562, 0.2484, 0.0782], ["O", "8j", 0.1591, 0.2643, 0.5792]], "relaxed_in": "r²SCAN", "starting_structure": "a calculated one from the Alexandria database"}, "ground_state": {"method": "r²SCAN", "program": "dft", "energy_above_hull_meV_per_atom": 37}, "notes_on_the_results": {"notes": ["By their coarse meshes of k-points, the list's energies can be several meV off.", "The polarisation is averaged over about 0.1 eV, and is negative since it favours the minority spin.", "The magnetic order is undecided, since a rougher run with opposed spins, which are slight within the atomic spheres, ended near or below parallel spins and wasn't followed up. The values are for the lowest of the other states.", "No state is clearly lower than this one, of those found from seven collinear starts. The list's distances and energies, per magnetic atom, are from rougher runs with fewer k-points, on the structure relaxed from parallel spins. With the full k-points, and relaxed only where that promised a gain, the best other state lies 5.0 meV per magnetic atom higher. One rougher run, whose opposed spins are slight within the atomic spheres, ended 3.7 meV per magnetic atom above parallel spins, and isn't counted among the other states. So parallel spins may lead by less or not at all. The atoms that count as magnetic here are 2/3 of the O.", "It is a half-metal, with its gap in the majority spin. The crystal's carriers and moments are those of holes in its anions' p bands. A functional without exact exchange spreads such holes too far, and so can a hybrid on the same symmetric structure. A real crystal would probably trap them, on single anions or in bonds between two, and not be a magnetic metal."]}}